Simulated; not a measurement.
{"formula": "IrCu2Ga8", "space_group": "C2/m", "property": "Bader charges", "method": {"name": "r²SCAN, with Bader's analysis of the density", "program": "our DFT code", "known_error": "In our tests on over 100 crystals, our DFT code's and VASP's mean charges of an element differed by 0.01 e in the median, and by about 0.3 e at most, in perchlorates, where our DFT code's match a calculation with all the electrons."}, "notes": ["Sites are numbered by element in the order of the structure's list, and are given only where an element's atoms differ by 0.05 e or more.", "A Bader charge is not an oxidation state: in a salt it's usually smaller, and in an alloy it also counts how the atoms share the space.", "Our own script averages the atoms' charges, and gives any maximum of the density on a bond between two like atoms of a non-metal or metalloid to those atoms.", "Electrons between the atoms, as in an electride, count as an atom's unless the density has a maximum there.", "The values leave out spin–orbit coupling."], "structure": {"cell": {"a": 16.835, "b": 4.038, "c": 5.33, "beta": 100.78}, "sites": [["Ir", "2a", 0, 0, 0], ["Cu", "4i", 0.3045, 0, 0.3765], ["Ga", "4i", 0.1228, 0, 0.7956], ["Ga", "4i", 0.135, 0, 0.3224], ["Ga", "4i", 0.2867, 0, 0.8676], ["Ga", "4i", 0.4955, 0, 0.725]], "relaxed_in": "r²SCAN", "starting_structure": "a calculated one from the Alexandria database"}, "values": {"mean_charges_e": {"Ir": -1.33, "Cu": -0.14, "Ga": 0.2}, "charges_of_unlike_sites_e": {"Ga1": 0.18, "Ga2": 0.15, "Ga3": 0.04, "Ga4": 0.44}, "mean_basin_volumes_Å3": {"Ir": 22.1, "Cu": 14.4, "Ga": 15.9}}, "ground_state": {"method": "r²SCAN", "program": "our DFT code", "energy_above_hull_meV_per_atom": 102, "magnetic_order": "none"}, "run_times": {"this_property": ["Our DFT code, r²SCAN single point with Bader charges (11 atoms, 576 k-points): 31 s on 16 vCPUs (Intel Xeon)."]}}